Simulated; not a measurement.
{"formula": "Ag2RuO2F4", "space_group": "C2/m", "property": "surface energy and band edges", "of": {"face": "(0 0 1)", "termination": "O, with Ag at 0.33 Å beneath it as cut"}, "method": {"name": "r²SCAN+rVV10 on a slab, with HSE06 for the band edges that are marked so", "program": "dft", "known_error": "In our tests on ten faces, ionisation energies were on average 0.4 eV off in HSE06 and 0.8 in r²SCAN, and up to 1.1 and 1.7 too low (MgO), and seven faces' affinities 0.3 and 0.4 eV off on average, and up to 0.9 and 1.2; the surface energy is untested."}, "notes": ["The cut breaks 7.5 Ag–O (2.11 Å) bonds per nm², for the two new faces together.", "The slab is bare and stoichiometric. A learned potential (PET-OMat) chose its cut and starting positions, from which r²SCAN+rVV10 relaxed it, with its middle held. A reconstruction may have been missed.", "The remaining notes are on the crystal's structure and ground state.", "r²SCAN+rVV10 puts Cu's and Ag's filled d levels too high, so such a compound's gap is typically 1 to 2 eV too narrow, and can close."], "caution": "Some of these results are doubtful; see the notes after them.", "structure": {"cell": {"a": 9.376, "b": 5.679, "c": 5.344, "beta": 120.64}, "sites": [["Ag", "4i", 0.2743, 0, 0.7592], ["Ru", "2a", 0, 0, 0], ["O", "4i", 0.1954, 0, 0.3129], ["F", "8j", 0.0737, 0.2443, 0.8294]], "relaxed_in": "r²SCAN+rVV10", "starting_structure": "a calculated one from the Alexandria database", "slab": {"atoms": 45, "thickness_A": 23.0, "surface_cell": {"a": 5.68, "b": 5.48, "gamma": 121.2}}}, "values": {"surface_energy_J_per_m2": 0.39, "ionisation_energy_eV": 6.4, "electron_affinity_eV": 5.51, "ionisation_energy_hse06_eV": 7.24, "electron_affinity_hse06_eV": 5.27, "gap_at_face_eV": 0.9, "tensile_surface_stress_averaged_over_directions_N_per_m": -0.3, "outer_atoms_move_out_from_slab_middle_A": {"O": -0.29}}, "ground_state": {"method": "r²SCAN+rVV10", "program": "dft", "energy_above_hull_meV_per_atom": 48, "magnetic_order": "none"}, "notes_on_the_results": {"notes": ["Relaxing moves Ag atoms by up to 1.0 Å, so the values are of a face that has rearranged, and may no longer end as it was cut.", "The band edges in HSE06 rest on its gap for the crystal, of 1.97 eV. In our tests on eight semiconductors of Ru or Ir, HSE06's gaps were 0.3 eV wider than measured on average, and r²SCAN's were the nearer in six."]}, "run_times": {"this_property": ["The learned potential PET-OMat, first guess at the structure, which DFT may not use (9 atoms): 10 s on 4 vCPUs (AMD EPYC).", "The learned potential PET-OMat, screening and relaxations of candidate slabs, 3 runs (at most 128 atoms): from 55 s (1 face) to 5.7 min (13 faces) on 16 vCPUs (Intel Xeon), summing to 8.6 min.", "r²SCAN+rVV10 relaxation in a fixed cell, 6 runs (cell with vacuum): from 15 s (27 atoms, 16 k-points, 8 steps) to 56 s (45 atoms, 20 k-points, 10 steps) on 16 vCPUs, summing to 3.2 min.", "r²SCAN+rVV10 single point, 6 runs (cell with vacuum): from 9 s to 41 s (both of those: 27 atoms, 30 k-points) on 16 vCPUs, summing to 2.4 min.", "r²SCAN+rVV10 single point, 6 runs: from 20 s (9 atoms, 200 k-points) to 35 s (27 atoms, 9 k-points, cell with vacuum) on 4 vCPUs (Intel Xeon), summing to 2.7 min.", "r²SCAN+rVV10 single point with band energies, 3 runs (45 atoms, cell with vacuum): from 27 s (25 k-points, bands at 24 k-points) to 1.9 min (30 k-points, bands at 38 k-points) on 16 vCPUs, summing to 3.7 min.", "r²SCAN+rVV10 single point with band energies, 2 runs (9 atoms, bands at 1 k-point): 13 s (5×5×5 k-mesh) and 14 s (150 k-points) on 4 vCPUs (Intel Xeon).", "HSE06 single point with band energies (9 atoms, 5×5×5 k-mesh, bands at 4 k-points): 22 s on 16 vCPUs (Intel Xeon).", "HSE06 single point, 3 runs (27 atoms, 9 k-points, cell with vacuum): 21 s to 2.0 min each on 16 vCPUs, summing to 2.8 min.", "Together these used 5.8 vCPU-hours.", "These runs were for 3 cuts of its faces together."]}}